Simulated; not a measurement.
{"formula": "BaSr2As6", "space_group": "Cmmm", "property": "relaxed structure and formation energy", "method": {"name": "r²SCAN+rVV10", "program": "dft"}, "notes": ["The hull is built from a list of measured and predicted phases of these elements, in the same method. Most of those were relaxed by a learned potential and then loosely by DFT, which in a few left the potential's cell as it was.", "The states at the Fermi level are averaged over about 0.1 eV.", "A label such as As1 counts that element's sites, in the structure's order.", "The formation energy is relative to bcc Ba, fcc Sr (ferromagnetic in r²SCAN+rVV10, unlike the real metal; the moments lower that metal by about 8 meV per Sr atom) and grey As.", "Our list of phases has no other structure of this formula, so none was compared."], "values": {"formation_energy_eV_per_atom": -0.846, "energy_above_hull_meV_per_atom": 117, "cohesive_energy_eV_per_atom": 3.57, "band_gap_eV": 0.0, "states_at_fermi_level_per_eV_per_atom": 0.3, "unenhanced_sommerfeld_coefficient_mJ_per_K2_per_mol_of_atoms": 0.7, "density_g_per_cm3": 5.21, "volume_Å3_per_atom": 27.01, "magnetic_order": "none", "dimensions_of_bonding": 3, "is_polar": false, "nearest_neighbours_Å": {"As–As": 2.46, "Sr–As": 3.25, "Ba–As": 3.55}, "neighbours": {"Ba": "12 As at 3.55 Å", "Sr": "12 As (4 at 3.25, 4 at 3.47 and 4 at 3.50 Å)", "As1": "3 As (1 at 2.53 and 2 at 2.57 Å), 4 Sr at 3.47 Å and 2 Ba at 3.55 Å", "As2": "2 As at 2.46 and 2.57 Å (134° apart), 4 Sr (2 at 3.25 and 2 at 3.50 Å) and 2 Ba at 3.55 Å"}, "lowest_mixture_of_other_formulas": [{"formula": "Sr3As4", "space_group": "Fdd2", "share_of_atoms": 0.467, "formation_energy_eV_per_atom": -1.163, "structure_is_from": "the Materials Project"}, {"formula": "BaAs3", "space_group": "C2/m", "share_of_atoms": 0.444, "formation_energy_eV_per_atom": -0.795, "structure_is_from": "the Materials Project"}, {"formula": "SrAs3", "space_group": "C2/m", "share_of_atoms": 0.089, "formation_energy_eV_per_atom": -0.746, "structure_is_from": "the Materials Project"}], "energy_above_that_mixture_meV_per_atom": 117}, "structure": {"cell": {"a": 8.176, "b": 13.81, "c": 4.307}, "sites": [["Ba", "2a", 0, 0, 0], ["Sr", "4i", 0, 0.3253, 0], ["As", "4h", 0.3453, 0, 0.5], ["As", "8q", 0.2024, 0.1655, 0.5]], "relaxed_in": "r²SCAN+rVV10", "before_relaxation": {"source": "a calculated one from the Alexandria database", "space_group": "P2/m", "cell": {"a": 7.989, "b": 4.397, "c": 8.14, "beta": 119.12}, "sites": [["Ba", "1a", 0, 0, 0], ["Sr", "2m", 0.3292, 0, 0.6721], ["As", "2n", 0.0362, 0.5, 0.363], ["As", "2n", 0.3452, 0.5, 0.3392], ["As", "2n", 0.3544, 0.5, 0.0134]]}}, "notes_on_the_results": {"notes": ["DFT reaches this structure both by itself and after a learned potential has taken the relaxation's first steps. No distortion of lower symmetry was looked for, except any that an order of spins or orbitals brings, so the crystal may be unstable against one.", "The crystal's relaxation began in space group P2/m with 9 atoms in the primitive cell, and ended within 0.03 Å of the higher symmetry of space group Cmmm.", "Through its 12 As, Ba shares faces with 2 Ba and 6 Sr, and edges with 12 Sr. Through its 12 As, Sr shares faces with 3 Ba and 5 Sr, and edges with 6 Ba and 6 Sr.", "No moments survive from a start with parallel spins.", "Its electrons could fill whole bands, but these overlap the next by at least 1.30 eV."], "on_the_method": {"known_error": "On compounds with a large volume per atom in our tests, it missed measured formation enthalpies by 0.06 eV per atom and volumes by 1.7% on average. Its competing phases and elements may have used any of our builds. Put on one zero, their energies agreed within 0.13 meV per atom in nine of ten, but about one magnetic run in fifty ended in another state."}}, "run_times": {"relaxation_and_ground_state": ["The learned potential PET-MAD, first guess at the structure, which DFT may not use (9 atoms): 11 s on 4 vCPUs (AMD EPYC).", "r²SCAN+rVV10 single point, 3 runs (9 atoms): from 14 s (144 k-points, light settings) to 27 s (48 k-points, spin-polarised) on 4 vCPUs (Intel Xeon), summing to 58 s.", "r²SCAN+rVV10 single point (9 atoms, 144 k-points, spin-polarised, light settings): 9 s on 16 vCPUs (Intel Xeon).", "r²SCAN+rVV10 relaxation, 4 runs (9 atoms): from 17 s (60 k-points, 8 steps) to 48 s (168 k-points, 14 steps) on 16 vCPUs (Intel Xeon), summing to 2.0 min.", "r²SCAN+rVV10 single point with band energies (9 atoms, 180 k-points, bands at 262 k-points): 17 s on 16 vCPUs (Intel Xeon).", "Together these used 43 vCPU-minutes."]}}